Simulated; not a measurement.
{"formula": "Ni3Pt", "space_group": "Pmm2", "property": "relaxed structure and formation energy", "method": {"name": "r²SCAN", "program": "dft", "known_error": "On magnetic metals in our tests, it missed measured formation enthalpies by 0.08 eV per atom and volumes by 2% on average. Its competing phases and elements may have used any of our builds. Put on one zero, their energies agreed within 0.13 meV per atom in nine of ten, but about one magnetic run in fifty ended in another state."}, "notes": ["A learned potential took the relaxation's first steps, and DFT finished it. No distortion of lower symmetry was looked for, except any that an order of spins or orbitals brings, so the crystal may be unstable against one.", "The values with spin–orbit coupling rest on a further run, with no atom moved and the spins started along c. All the others leave it out.", "The hull is built from a list of measured and predicted phases of these elements, in the same method. Most of those were relaxed by a learned potential and then loosely by DFT, which in a few left the potential's cell as it was.", "In our tests the cohesive energies of 22 transition metals missed by 0.4 eV per atom on average, and a compound carries its elements' errors in proportion.", "The states at the Fermi level are averaged over about 0.1 eV.", "A label such as Ni1 counts that element's sites, in the structure's order.", "The formation energy is relative to ferromagnetic fcc Ni and fcc Pt.", "r²SCAN can give a metal moments that are too large, or that the real one lacks, and can choose the wrong order."], "values": {"formation_energy_eV_per_atom": -0.008, "energy_above_hull_meV_per_atom": 81, "cohesive_energy_eV_per_atom": 4.92, "band_gap_eV": 0.0, "states_at_fermi_level_per_eV_per_atom": 1.19, "unenhanced_sommerfeld_coefficient_mJ_per_K2_per_mol_of_atoms": 2.81, "density_g_per_cm3": 12.84, "volume_Å3_per_atom": 12.0, "magnetic_order": "ferromagnetic", "kind_of_order_is_decided_in_this_method": true, "net_moment_μB_per_formula_unit": 2.7, "formation_energy_with_spin_orbit_eV_per_atom": -0.009, "band_gap_with_spin_orbit_eV": 0.0, "states_at_fermi_level_with_spin_orbit_per_eV_per_atom": 1.24, "dimensions_of_bonding": 3, "is_polar": true, "nearest_neighbours_Å": {"Ni–Ni": 2.51, "Ni–Pt": 2.55}, "neighbours": {"Ni1": "8 Ni at 2.51 to 2.63 Å and 4 Pt at 2.57 Å [anticuboctahedron]", "Ni2": "4 Pt at 2.55 Å and 8 Ni (4 at 2.55, 2 at 2.56 and 2 at 2.63 Å) [anticuboctahedron]", "Ni3": "10 Ni at 2.51 to 2.63 Å and 2 Pt at 2.58 Å [anticuboctahedron]", "Pt": "10 Ni (4 at 2.55, 4 at 2.57 and 2 at 2.58 Å) and 2 Pt at 2.63 Å [anticuboctahedron]"}, "lowest_mixture_of_other_formulas": [{"formula": "Ni4Pt", "space_group": "I4/m", "share_of_atoms": 0.5, "formation_energy_eV_per_atom": -0.066, "structure_is_from": "Alexandria"}, {"formula": "Ni7Pt3", "space_group": "C2/m", "share_of_atoms": 0.5, "formation_energy_eV_per_atom": -0.093, "structure_is_from": "Alexandria"}], "energy_above_that_mixture_meV_per_atom": 71}, "measured": ["Measured on Ni0.75Pt0.25 (alloy): saturation moment per atom 0.44 μB."], "structure": {"cell": {"a": 2.632, "b": 4.171, "c": 4.373}, "sites": [["Ni", "1a", 0, 0, 0], ["Ni", "1b", 0, 0.5, 0.3382], ["Ni", "1c", 0.5, 0, 0.49], ["Pt", "1d", 0.5, 0.5, 0.8375]], "relaxed_in": "r²SCAN", "before_relaxation": {"source": "a calculated one from the Alexandria database", "space_group": "Pmm2", "cell": {"a": 2.637, "b": 4.204, "c": 4.445}, "sites": [["Ni", "1a", 0, 0, 0], ["Ni", "1b", 0, 0.5, 0.3281], ["Ni", "1c", 0.5, 0, 0.4819], ["Pt", "1d", 0.5, 0.5, 0.8273]]}}, "notes_on_the_results": {"notes": ["The crystal lies 81 meV per atom above another structure of this formula, one from the Materials Project in space group Pm-3m. That structure has a formation energy of −0.090 eV per atom and 11.9 Å³ per atom, and is listed with 4 atoms in its primitive cell. On its own mesh of k-points, that structure's gap is zero in r²SCAN. The Materials Project or the COD lists a sample in that space group."]}, "run_times": {"relaxation_and_ground_state": ["The learned potential PET-OMat, first guess at the structure, which DFT may not use (4 atoms): 10 s on 4 vCPUs (AMD EPYC).", "r²SCAN single point, 23 runs: from 11 s (4 atoms, 180 k-points, spin-polarised) to 98 s (8 atoms, 462 k-points, spin-polarised, light settings) on 4 vCPUs (AMD EPYC), summing to 11 min.", "r²SCAN single point, 19 runs (8 atoms, spin-polarised): from 10 s (462 k-points, light settings) to 29 s (864 k-points) on 16 vCPUs (AMD EPYC), summing to 5.1 min.", "r²SCAN relaxation (4 atoms, 720 k-points, spin-polarised, 5 steps): 32 s on 4 vCPUs (AMD EPYC).", "r²SCAN relaxation, 3 runs (spin-polarised): from 24 s (8 atoms, 360 k-points, 5 steps) to 63 s (4 atoms, 4,356 k-points, 6 steps) on 16 vCPUs (AMD EPYC), summing to 1.9 min.", "r²SCAN single point with band energies (4 atoms, 4,356 k-points, bands at 678 k-points, spin-polarised): 40 s on 16 vCPUs (AMD EPYC).", "r²SCAN single point with density of states (4 atoms, 2,744 k-points, spin-polarised): 30 s on 16 vCPUs (AMD EPYC).", "r²SCAN+SOC single point with density of states (4 atoms, 2,744 k-points): 72 s on 16 vCPUs (AMD EPYC).", "Together these used 3.3 vCPU-hours."]}}